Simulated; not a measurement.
{"what": "The passage of one Ne atom from the gas through monolayer 1H-WS₂ with a vacancy of one W and three of its S neighbours (cut from the upper face).", "series": ["Gases through monolayer 1H-WS₂ with a vacancy of one W and three of its S neighbours (cut from the upper face) (the gas changes)", "Ne through openings in monolayer 1H-WS₂ (the opening changes)"], "method": "Plane-wave PAW DFT in VASP 6.6.1, with Gaussian smearing of 0.01 eV, and a correction of the energy for the cell's dipole. Structures, and every value that names no other method, are from r²SCAN+rVV10 on Γ alone, at its own lattice constant. Structures, paths and vibrations are on quicker settings (450 eV, coarser grids and softer datasets), and the values under energies are single points at 500 eV. At each minimum and top the next lower total moment was tried too. So was the next higher, if the free guest and the empty sheet have that much, if moments were opposed, or if the gap for turning a spin was under 1.2 eV. Where a low-lying state had two or more unpaired electrons on separate atoms, one start with those opposed was tried as well. The values of HSE06+D3(BJ), rev-vdW-DF2, RPBE+D3(0) are single points at those structures, from r²SCAN+rVV10's lowest spin state and any of another total within 0.4 eV, and not their own minima or saddles. D3 is added by the library dftd3, with no three-body term. Each value under energies includes the change that r²SCAN+rVV10 gave on a shifted 2×2 k-mesh. The periodic cell is neutral, with one guest, and the sheet free-standing, with no substrate or field. Spin is collinear, with no spin–orbit coupling. Energies are static, with no zero-point or thermal terms, except where they say so.", "search": "The learned potential PET-MAD-S 1.6 proposed the structures. It relaxed the gas from 36 random places and turns within the sheet, each at a fixed height and within 2.0 Å of the defect's middle, and from ten above it. From 6 of the lowest of those in which the gas and the sheet stayed whole, it pulled the gas out to both sides, which gave 6 whole ways through. r²SCAN+rVV10 followed the lowest from end to end, by our own optimiser: each image was relaxed across the path, with a spring to its proposed place, and the saddles of any highest humps were then converged with no spring. A saddle's order was tested only in the gas's own vibrations. Minima were relaxed in r²SCAN+rVV10 with every atom free and the cell fixed. No way was tried on which the gas comes out in pieces or changes atoms with the sheet, and reactions weren't searched for, so a lower route or minimum may exist.", "lab_check": "This kind missed four of its five marks against measurements, in r²SCAN+rVV10, one of them only for want of two rates. The barriers out of bilayer silica's cage for Ar, Kr and Xe are 1% under, 11% over and 22% over those that we infer from release temperatures on Ru (Zhong et al., Adv. Funct. Mater. 29, 1806583), so their rise from Ar to Xe is 57% too steep. Ten wells on graphene are 19% deeper in all than values scaled from graphite's, and neon's twice as deep. Three wells' heights are within 4%. Of twelve measured limits on rates through perfect sheets, ten are met, and for two we have no rate. We found no measured barrier for a known vacancy, boundary or hole, so those are unchecked.", "known_errors": "The search can miss a lower path or minimum. Eight random cases were searched again, harder and from another seed: seven gave the same within 2 meV, and one a top 16% higher. In cells 1.8 times as large, three cases on graphene and h-BN had tops and wells within 7%. The other functionals are at the main one's lattice constant, so part of their spread is strain. In graphene and h-BN, RPBE gains about 0.8 eV for each Å by which the sheet's bonds lengthen in all, which can be most of a low barrier, and rev-vdW-DF2 a third of that. On the chalcogenides that turns the relaxations' noise into up to 0.01 eV, or all of helium's well. ", "definitions": "Energies count from the free, relaxed gas and the empty sheet, unless they say otherwise. The path runs from above the sheet to below it. A height is that of the gas's centre of mass over the sheet's middle plane, as that lies about the opening. A well is a minimum in which the gas is whole, and none of its atoms lies within 1.2 times their covalent radii's sum of one of the sheet's. A minimum that fails that test counts as bonded, but for a noble gas's. The energy that is simply called the well's is that of the lowest before the path's first hump, or where the faces are alike, of any deeper one after its last, whose mirror image would come first. One within the opening is any between the first and last humps, and can lie outside the sheet. The contacts are the shortest, and the tightest for the atoms' covalent radii, and needn't be whole shells. An element's widening is the mean move, away from the gas and within the sheet's plane, of its atom that is nearest to the gas and any up to 0.3 Å further.", "empty_sheet": {"cell": "W26S51", "lattice_constant_A": 3.175, "faces_are_alike": false, "widest_straight_channel_radius_to_the_nuclei_A": 1.71, "cell_moment_muB": 0, "gap_between_the_cells_levels_at_Γ_eV": {"r²SCAN+rVV10": 0.99, "HSE06+D3(BJ)": 1.38}, "about": "It was relaxed from the lowest form that an earlier search, in our DFT code, had found from starts near the plain cut. One whose atoms have hopped to other sites could be lower.", "largest_move_as_the_opening_relaxed_A": 2.45, "rebuilt": "The form that is used here has moved one S from a height of -1.6 to 0.8 Å."}, "free_gas": {"moment_muB": 0}, "outcome": "No well is given, as the one that was found proved unreliable.", "energies": {"top_over_the_free_gas_eV": {"r²SCAN+rVV10": 2.53, "HSE06+D3(BJ)": 2.74, "rev-vdW-DF2": 2.58, "RPBE+D3(0)": 2.69}}, "the_gas's_vibrations_per_cm": {"about": "Harmonic, with the sheet held still, and negative where imaginary. Those under about 100 are within the noise.", "at_the_top": [232, 330], "along_the_path": -19}, "what_zero_point_energy_would_add_to_the_top_eV": 0.035, "rates": {"about": "Passages a second through one opening, from the gas at 1 bar, by harmonic transition-state theory with no tunnelling: the prefactor times exp(−top/kT). The prefactor has the ideal gas's free energy, and its vibrations and zero-point energy, free and at the top, with the sheet held still and soft or imaginary modes taken as at least 50 cm⁻¹. It counts one saddle, however many alike there are, and assumes that the opening is empty, so it's rough, by a factor of ten or more. A method whose rate would exceed that at which the gas arrives at the channel is left out.", "at_25_C": {"the_gas's_entropy_J_per_mol_K": 146, "log10_of_arrivals_per_s": 8.5, "log10_of_the_prefactor_per_s": 5.9, "log10_of_the_rate_per_s": {"r²SCAN+rVV10": -36.8, "HSE06+D3(BJ)": -40.4, "rev-vdW-DF2": -37.7, "RPBE+D3(0)": -39.6}, "spread_in_decades": 3.5}, "at_400_C": {"the_gas's_entropy_J_per_mol_K": 163, "log10_of_arrivals_per_s": 8.3, "log10_of_the_prefactor_per_s": 6.1, "log10_of_the_rate_per_s": {"r²SCAN+rVV10": -12.8, "HSE06+D3(BJ)": -14.4, "rev-vdW-DF2": -13.2, "RPBE+D3(0)": -14.0}, "spread_in_decades": 1.6}}, "top_of_the_path": {"height_A": -0.41, "from_the_axis_A": 0.4, "closest_contacts_A": ["Ne to W 2.98", "Ne to W 3.00", "Ne to S 2.58", "Ne to S 2.59", "Ne to S 2.60", "Ne to W 3.30"], "bader_charge_e": -0.09, "widening_A": {"W": 0.09, "S": 0.43}, "largest_move_of_a_sheet_atom_A": 1.08, "cell_moment_muB": 0, "gap_between_the_cells_levels_at_Γ_eV": {"r²SCAN+rVV10": 0.6, "HSE06+D3(BJ)": 0.99}, "energy_of_deforming_the_sheet_alone_eV": 1.56}, "path": {"about": "In r²SCAN+rVV10 on the quicker settings and the coarser mesh, with the smearing's entropy. Here energies count from the first image, in which the gas is already near the sheet. The images include the saddles that were climbed. The others are only roughly relaxed, on springs, and can lie a few per cent over those. Of two humps that mirror each other only one was climbed. ", "images_eV": [0.0, -0.01, 0.02, 0.09, 0.29, 0.62, 1.12, 1.7, 2.19, 2.5, 2.54, 2.26, 1.68, 0.88, 0.29, 0.03, -0.03, -0.03, 0.0], "saddles": [{"height_A": -0.41, "eV": 2.54}]}, "structures": {"about": "Cartesian positions in Å, from r²SCAN+rVV10, of the guest and then of 24 of the sheet's atoms about its way.", "cell": [[14.286, 8.248, 0.0], [-14.286, 8.248, 0.0], [0.0, 0.0, 17.0]], "empty": ["W 3.18 0.02 -0.01", "S 4.72 -0.87 1.55", "S 4.73 -0.93 -1.57", "S -2.98 1.72 1.44", "S -3.18 1.83 -1.69", "S 1.17 -0.68 0.84", "W -1.57 2.79 -0.19", "S 0.06 1.61 -1.23", "W 1.63 2.81 -0.10", "S 3.10 1.85 1.53", "S 3.18 1.78 -1.61", "S 1.56 4.57 1.51", "S 1.63 4.59 -1.63", "W -1.62 -2.81 -0.10", "S -0.05 -3.61 1.53", "S 0.05 -3.64 -1.61", "W 1.57 -2.76 -0.01", "S 3.11 -3.65 1.55", "S 3.17 -3.63 -1.57", "S -3.18 -3.64 1.51", "S -3.16 -3.71 -1.63", "S -4.69 -0.91 1.47", "W -3.20 -0.03 -0.19", "S -1.36 -0.86 -1.23"], "top_of_the_path": ["Ne 0.34 -0.21 -0.35", "W 3.27 -0.19 0.26", "S 4.90 -0.93 1.74", "S 4.72 -1.01 -1.43", "S -2.84 1.64 1.26", "S -3.15 1.82 -1.75", "S 1.69 -0.97 1.74", "W -1.49 2.92 -0.33", "S 0.01 1.95 -1.74", "W 1.47 2.91 -0.24", "S 2.93 1.88 1.50", "S 3.08 1.58 -1.49", "S 1.48 4.59 1.44", "S 1.63 4.69 -1.73", "W -1.78 -2.73 -0.25", "S -0.16 -3.47 1.49", "S 0.17 -3.45 -1.49", "W 1.80 -2.74 0.26", "S 3.26 -3.78 1.74", "S 3.24 -3.58 -1.43", "S -3.23 -3.58 1.44", "S -3.25 -3.76 -1.73", "S -4.69 -0.96 1.41", "W -3.27 -0.17 -0.33", "S -1.69 -0.98 -1.75"]}, "run_times": ["r²SCAN+rVV10 relaxations of the perfect sheet's unit in VASP, at eight lattice constants (3 atoms): 508 s on 32 vCPUs (AMD EPYC).", "r²SCAN+rVV10 relaxation in VASP, with any trials of other spin states, 5 runs (77 to 78 atoms): 556 to 1,379 s each on 32 vCPUs (AMD EPYC, Intel Xeon).", "a search for resting places and paths, by the learned potential PET-MAD-S 1.6 (78 atoms): 556 s on 8 vCPUs (Intel Xeon).", "r²SCAN+rVV10 relaxation of one image across its path, in VASP, 19 runs (78 atoms): 531 to 1,415 s each on 16 vCPUs (AMD EPYC, Intel Xeon).", "r²SCAN+rVV10 search for a saddle in VASP, with the guest's vibrations and any trials of other spin states there (78 atoms): 2,722 s on 32 vCPUs (AMD EPYC).", "single points in VASP, with any trials of other spin states, by r²SCAN+rVV10, rev-vdW-DF2, RPBE+D3(0), 4 runs (77 to 78 atoms): 4,187 to 8,510 s each on 16 vCPUs (AMD EPYC, Intel Xeon).", "single points in VASP, with any trials of other spin states, by r²SCAN+rVV10, HSE06+D3(BJ), 4 runs (77 to 78 atoms): 3,252 to 11,697 s each on 32 vCPUs (AMD EPYC, Intel Xeon).", "single points in VASP, with any trials of other spin states, by r²SCAN+rVV10 (77 atoms): 3,723 s on 16 vCPUs (AMD EPYC).", "single points in VASP, with any trials of other spin states, by r²SCAN+rVV10, rev-vdW-DF2, RPBE+D3(0) (1 atoms): 306 s on 8 vCPUs (AMD EPYC).", "single points in VASP, with any trials of other spin states, by r²SCAN+rVV10, HSE06+D3(BJ) (1 atoms): 208 s on 8 vCPUs (AMD EPYC).", "single points in VASP, with any trials of other spin states, by r²SCAN+rVV10 (1 atoms): 58 s on 8 vCPUs (AMD EPYC)."]}